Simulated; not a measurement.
{"title": "Further dissociation, on bare Ru(0001): first Ti(NMe₂)₄ dissociates at its bond to NMe₂; and in this step the fragment gives NMe₂ to the face", "sort": "further dissociation", "process": "Steps of this sort occur in chemical vapour and atomic layer deposition. These molecules and this surface are one of many combinations that were calculated for comparison, and need not be a working process.", "equation": "Ti(NMe₂)₃* → Ti(NMe₂)₂* + NMe₂*", "notation": "A star marks what is bound to the surface. NMe₂ is dimethylamido.", "surface": "bare Ru(0001), carrying the product of Ti(NMe₂)₄ → Ti(NMe₂)₃* + NMe₂*. Its Ti atom is bonded to three Ru of the face's own", "molecules": ["Ti(NMe₂)₄, tetrakis(dimethylamido)titanium (TDMAT)"], "series": [{"series": "on several surfaces: first Ti(NMe₂)₄ dissociates at its bond to NMe₂; and in this step the fragment gives NMe₂ to the face", "what_changes": "the surface", "here": "bare Ru(0001)"}, {"series": "on bare Ru(0001): first TiL₄ dissociates at its bond to L; and in this step the fragment gives L to the face", "what_changes": "the ligand L", "here": "NMe₂"}, {"series": "on bare Ru(0001): Ti(NMe₂)₄ loses one NMe₂ after another, the first as it arrives from the gas", "what_changes": "the number of ligands already lost", "here": 1}], "method": {"slab": "The slab was cut from the bulk crystal, with 4 atomic layers. The lowest 2 are held at the bulk's places. The cell has r²SCAN+rVV10's own lattice constants. For this record DFT relaxed all but the 32 held atoms of the slab's 101 (Ru₆₄TiC₈H₂₄N₄), in a periodic cell of 10.79 by 10.79 Å at 120° (1.01 nm²) that is 25 Å high.", "dft": "Plane-wave PAW DFT in our DFT code, with a cutoff of 510 eV (around which the plane waves fade out), a 3×3 mesh of k-points shifted from Γ by 0.5 and 0.5 of a step, Gaussian smearing of 0.2 eV and a dipole correction. Structures were converged on r²SCAN+rVV10's own forces, to 0.03 eV/Å unless a doubt says otherwise, by our optimiser, in which a learned potential only chooses the next point. Each energy is then a single point with a search for lower electronic states, magnetic ones included. The values in rev-vdW-DF2 and RPBE are such single points on r²SCAN+rVV10's structures, and not those methods' own minima or saddles. RPBE has no dispersion term, so can put a state that dispersion binds, as it does a large adsorbed molecule, far too high.", "search": "Paths were searched with the potential PET-MAD (PET-MAD-S 1.6, learned from r²SCAN without spin), with D3(BJ) added. From 9 choices of reacting atoms it relaxed 210 poses with the bonds half made, tried to climb from 24 of them to saddles, and drove the bonds from 20 other starts, and found 29 paths, repeats included. The choices were of these sorts: towards a Ru atom bonded to nine Ru and one Ti; towards a Ru atom bonded to one N, nine Ru and one Ti; towards a Ru atom bonded to nine Ru. A second learned potential made 143 further searches for saddles. 5 of the lowest paths were then tried in DFT. The record gives one that runs downhill from the gas if there is one, and otherwise the lowest, preferring those without side reactions. Each saddle has a negative curvature in DFT, and was followed down on both sides. A lower path, or another reaction altogether, may exist.", "zero_point_terms": "They are harmonic, from the vibrations of 15 atoms at and around the reacting bonds, with all the others held. Each is for r²SCAN+rVV10's own states, and needn't suit a method whose value is between others.", "warnings": "The optimiser's points go through the program's interface for dynamics, which can warn of a trajectory's energy whenever the search jumps to an unrelated structure. A real change of electronic state at a given structure shows against its single point, and is then listed as a doubt."}, "known_errors": ["This sort of step hasn't been checked against measurements. Where 17 of our saddles' energies from the gas were set against experiments, mostly for small molecules on silicon and metals, r²SCAN+rVV10 was off by 0.38 eV on average (70% of their mean size), and too low in 16. On the same structures the error was 0.30 eV (55%) in rev-vdW-DF2, 0.28 eV (51%) in RPBE.", "In 97 random steps of this kind, searched with one potential, a second search with twice the tries found a path more than 0.1 eV lower, or one with no barrier, in 16, where barriers averaged 0.9 eV. Three slower ones hadn't ended, and neither search can find a mechanism that wasn't among its routes.", "On our structures, mostly of non-metals, VASP's single points repeated 133 of r²SCAN+rVV10's barriers to 0.008 eV on average (1% of their mean size), and 159 reaction energies to 0.012 eV (1%). A finer k-mesh moved such values by under 0.01 eV on average (under 1%), and by 0.17 eV at most.", "Energies are electronic ones, extrapolated to no smearing, with no zero-point, thermal or entropy terms and no spin–orbit coupling. They hold for this slab and coverage, and the slab's size wasn't varied for this case."], "reacting_bonds": {"site_and_mechanism": "towards a Ru atom bonded to nine Ru", "bonds_to_break": ["Ti65–N85"], "pairs_that_the_search_drew_together": ["N85–Ru62"]}, "outcome": "One saddle was found on the path.", "values": [{"quantity": "barrier", "definition": "The energy of the saddle less that of the surface before the step.", "eV": {"r²SCAN+rVV10": 0.67, "rev-vdW-DF2": 0.65, "RPBE": 0.7}, "agreement": "The slab's 2 methods with dispersion span 0.02 eV, or 3% of r²SCAN+rVV10's value.", "zero_point_term_to_add_eV": {"r²SCAN+rVV10": -0.03}}, {"quantity": "reverse barrier", "definition": "The energy of the saddle less that of the path's end.", "eV": {"r²SCAN+rVV10": 0.09, "rev-vdW-DF2": 0.09, "RPBE": 0.14}, "agreement": "The slab's 2 methods with dispersion span 0.00 eV.", "zero_point_term_to_add_eV": {"r²SCAN+rVV10": -0.02}}, {"quantity": "reaction energy", "definition": "The energy of the path's end less that of the surface before the step. It's negative where the step releases energy. The product is the minimum in which this path ends, and may not be the lowest.", "eV": {"r²SCAN+rVV10": 0.58, "rev-vdW-DF2": 0.55, "RPBE": 0.56}, "agreement": "The slab's 2 methods with dispersion agree on the sign, and span 0.03 eV, or 5% of r²SCAN+rVV10's value. RPBE, without dispersion, has the same sign as r²SCAN+rVV10.", "zero_point_term_to_add_eV": {"r²SCAN+rVV10": -0.01}}, {"quantity": "reaction energy to the lowest product found", "definition": "The same equation's energy, to the lowest product of a separate search over sites and conformers, which a learned potential proposed and DFT relaxed. No path to that product was calculated. This case's series take this value. Its route or site, before it relaxed: towards a Ru atom bonded to nine Ru. In it Ti65 is bonded to N76, N94, Ru56, Ru53 and Ru52; N85 is bonded to C86, C84, Ru62 and Ru57.", "eV": {"r²SCAN+rVV10": 0.28, "rev-vdW-DF2": 0.21, "RPBE": 0.04}, "agreement": "The slab's 2 methods with dispersion agree on the sign, and span 0.07 eV, or 25% of r²SCAN+rVV10's value. RPBE, without dispersion, has the same sign as r²SCAN+rVV10."}], "rate_constants": {"about": "log₁₀ of rates in s⁻¹ over one saddle at one site, by harmonic transition-state theory. Each takes its method's energies, and r²SCAN+rVV10's quantum vibrations of the atoms that the zero-point terms cover, with those under 50 cm⁻¹ raised to that. The spread is that of the methods with dispersion. It isn't the whole error, since tunnelling, other paths, anharmonic motion and the other atoms' entropy are left out. None is given where a barrier is too low for the theory, or from a molecule that the method binds by under 3kT. They haven't been checked against measurements, and aren't rates of growth or etching.", "tables": [{"of": "From the surface before the step over the saddle.", "rates": [{"celsius": 100, "log10_per_second": {"r²SCAN+rVV10": 4.0, "rev-vdW-DF2": 4.3, "RPBE": 3.7}, "spread_in_decades": 0.3}, {"celsius": 200, "log10_per_second": {"r²SCAN+rVV10": 5.9, "rev-vdW-DF2": 6.1, "RPBE": 5.6}, "spread_in_decades": 0.2}, {"celsius": 300, "log10_per_second": {"r²SCAN+rVV10": 7.1, "rev-vdW-DF2": 7.3, "RPBE": 6.9}, "spread_in_decades": 0.2}, {"celsius": 400, "log10_per_second": {"r²SCAN+rVV10": 8.0, "rev-vdW-DF2": 8.2, "RPBE": 7.8}, "spread_in_decades": 0.2}]}, {"of": "Backwards from the path's end over the saddle.", "rates": [{"celsius": 100, "log10_per_second": {"r²SCAN+rVV10": 11.7, "rev-vdW-DF2": 11.6, "RPBE": 11.1}, "spread_in_decades": 0.1}, {"celsius": 200, "log10_per_second": {"r²SCAN+rVV10": 11.9, "rev-vdW-DF2": 11.9, "RPBE": 11.5}, "spread_in_decades": 0.0}, {"celsius": 300, "log10_per_second": {"r²SCAN+rVV10": 12.1, "rev-vdW-DF2": 12.1, "RPBE": 11.7}, "spread_in_decades": 0.0}, {"celsius": 400, "log10_per_second": {"r²SCAN+rVV10": 12.2, "rev-vdW-DF2": 12.2, "RPBE": 11.9}, "spread_in_decades": 0.0}]}]}, "states": {"about": "All of these are r²SCAN+rVV10's, unless a key names another method. An atom's number is its place in the cell, and a bonded neighbour is any atom within about 1.3 times the sum of the covalent radii, which at a saddle can be a mere contact. Energies count from the surface before the step, with any arriving gas far away. An imaginary wavenumber is from DFT's curvature along a direction that the optimiser's model gave, so its size is a lower limit. A d band's centre is taken from 10 eV below the Fermi level to 5 eV above. The dipole is the whole cell's, and is positive where its positive end is on top.", "in_order": [{"state": "the surface before the step", "is": "a minimum", "energy_eV": 0.0, "lengths_Å": {"Ti65–N85": 2.04, "N85–Ru62": 3.27}, "bonded_neighbours_Å": {"Ru62": "9 Ru at 2.54 to 2.76", "Ti65": "N76 1.92, N85 2.04, N94 2.04, Ru60 2.49, Ru57 2.72, Ru56 2.76", "N85": "C86 1.46, C84 1.47, Ti65 2.04, Ru57 2.18"}, "bader_charges_e": {"Ru62": -0.04, "Ti65": 1.79, "N85": -1.15}, "work_function_eV": 3.18, "d_band_centres_from_the_fermi_level_eV": {"Ru62": -1.75, "Ti65": 0.93}, "dipole_e_Å": 1.1}, {"state": "the path's start", "is": "a minimum", "energy_eV": 0.0, "lengths_Å": {"Ti65–N85": 2.04, "N85–Ru62": 3.27}}, {"state": "the saddle", "is": "a saddle", "energy_eV": 0.67, "lengths_Å": {"Ti65–N85": 2.55, "N85–Ru62": 2.32}, "imaginary_wavenumber_per_cm": 129, "bonded_neighbours_Å": {"Ru62": "N85 2.32, 9 Ru at 2.54 to 2.74", "Ti65": "N76 1.94, N94 2.04, N85 2.55, Ru60 2.44, Ru57 2.50, Ru56 2.80", "N85": "C86 1.47, C84 1.48, Ru57 2.23, Ru62 2.32, Ti65 2.55"}, "bader_charges_e": {"Ru62": 0.09, "Ti65": 1.7, "N85": -1.12}, "work_function_eV": 3.17, "dipole_e_Å": 1.11}, {"state": "the path's end", "is": "a minimum", "energy_eV": 0.58, "lengths_Å": {"Ti65–N85": 3.14, "N85–Ru62": 2.13}, "bonded_neighbours_Å": {"Ru62": "N85 2.13, 9 Ru at 2.57 to 2.78", "Ti65": "N76 1.94, N94 2.04, Ru60 2.35, Ru57 2.58, Ru56 2.72", "N85": "C86 1.46, C84 1.47, Ru62 2.13, Ru57 2.18"}, "bader_charges_e": {"Ru62": 0.14, "Ti65": 1.67, "N85": -1.05}, "work_function_eV": 3.21, "dipole_e_Å": 1.08}]}, "structures": {"about": "Positions in Å of the reacting groups and the atoms that hold them, with the vacuum along +z. The slab is periodic in its plane, so two bonded atoms may be printed a cell apart. The minima and saddles are r²SCAN+rVV10's.", "the path's start": "Ru56 -0.08 7.76 12.42; Ru57 1.37 10.22 12.44; Ru60 2.72 7.78 12.35; Ru62 2.69 12.50 12.28; Ti65 1.62 8.44 14.48; N76 2.76 7.93 15.94; C84 2.88 10.98 15.08; N85 1.59 10.47 14.60; C86 0.55 11.27 15.26; N94 -0.28 7.71 14.60", "the saddle": "Ru56 -0.07 7.78 12.41; Ru57 1.39 10.22 12.37; Ru60 2.73 7.78 12.35; Ru62 2.65 12.43 12.37; Ti65 1.71 8.73 14.35; N76 2.82 8.26 15.86; C84 3.15 11.27 15.13; N85 1.96 11.26 14.25; C86 0.89 11.95 15.00; N94 -0.16 7.94 14.59", "the path's end": "Ru56 -0.09 7.78 12.40; Ru57 1.40 10.22 12.51; Ru60 2.73 7.75 12.33; Ru62 2.64 12.46 12.35; Ti65 1.71 8.42 14.33; N76 2.76 8.22 15.95; C84 3.06 11.33 15.12; N85 1.97 11.54 14.15; C86 0.89 12.18 14.88; N94 -0.23 7.84 14.58"}, "run_times": ["search for the lowest product with the learned potential PET-MAD and D3(BJ), 2 runs (101 atoms): 236 to 698 s each on 16 vCPUs (AMD EPYC, Intel Xeon).", "first guesses at the step's saddles with the learned potential PET-MAD and D3(BJ), 2 runs (101 atoms): 622 to 685 s each on 16 vCPUs (AMD EPYC).", "relaxations with a learned potential, and not DFT, 2 runs (101 atoms): 31 to 67 s each on one shared H100.", "checks of the proposed structures with the learned potential PET-MAD and D3(BJ), 3 runs (101 atoms): 23 to 136 s each on 8 vCPUs (AMD EPYC).", "r²SCAN+rVV10 relaxation in our DFT code, with the learned potential PET-MAD choosing the steps, 8 runs (64 to 101 atoms): 105 to 226 s each on 16 vCPUs (AMD EPYC).", "r²SCAN+rVV10 single point in our DFT code, with a search for lower electronic states, 11 runs (64 to 101 atoms): 568 to 1,222 s each on 16 vCPUs (AMD EPYC, Intel Xeon).", "r²SCAN+rVV10 relaxation of a molecule in our DFT code, with the learned potential PET-MAD choosing the steps (37 atoms): 38 s on 16 vCPUs (AMD EPYC).", "r²SCAN+rVV10 single point of a molecule in our DFT code, with a search for lower electronic states (37 atoms): 40 s on 16 vCPUs (AMD EPYC).", "search for the step's paths with the learned potential PET-MAD and D3(BJ) (101 atoms): 3,133 s on 16 vCPUs (AMD EPYC).", "searches for saddles and their ends with a learned potential, and not DFT, 3 runs (101 atoms): 7 to 136 s each on one shared H100.", "turning groups about their bonds, with no energies: 3 s on 4 vCPUs (AMD EPYC).", "r²SCAN+rVV10 search for saddles and their ends in our DFT code, with the learned potential PET-MAD choosing the steps (101 atoms): 3,593 s on 16 vCPUs (Intel Xeon).", "rev-vdW-DF2 single point in our DFT code, with a search for lower electronic states, 2 runs (101 atoms): 253 to 375 s each on 16 vCPUs (AMD EPYC).", "RPBE single point in our DFT code, with a search for lower electronic states, 2 runs (101 atoms): 309 to 389 s each on 16 vCPUs (AMD EPYC).", "rev-vdW-DF2 single points on 2 structures in our DFT code, with a search for lower electronic states (101 atoms): 1,146 s on 16 vCPUs (Intel Xeon).", "RPBE single points on 2 structures in our DFT code, with a search for lower electronic states (101 atoms): 590 s on 16 vCPUs (AMD EPYC).", "r²SCAN+rVV10 force constants by finite differences in our DFT code, 3 runs (101 atoms): 2,379 to 8,912 s each on 16 vCPUs (AMD EPYC, Intel Xeon)."]}